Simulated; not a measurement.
{"formula": "InSn3", "space_group": "Immm", "property": "optical response and colour of a metal", "method": {"name": "r²SCAN", "program": "dft", "known_error": "In our tests on 21 metals, its reflectance near 633 nm missed the measured one by 4 percentage points in the median, but by 19 to 28 in copper, TiN and AuAl₂, and in an earlier test by 38 in VN."}, "notes": ["The spectrum is that of independent particles, without local fields or spin–orbit coupling. The free electrons' damping isn't calculated, but taken as 0.1 eV. The transitions between bands are smeared by 0.1 eV, and their lifetimes, which would smooth peaks and dips, are left out.", "A reflectance is a flat surface's at normal incidence, and the colour is that of its mirror reflection in daylight. They and ε are means over polarisations. The film is free-standing and has that mean ε, and the sunlight is AM1.5G. The sphere is far smaller than the wavelength, and a value for a range is a mean over photon energy.", "The lowest plasmon is taken as the first energy at which ε₁ rises through zero with an ε₂ under 2, or under 5 if that zero is sharp. The strongest peak of energy loss can lie far higher. Over 8 eV ε₁ often grazes zero, so the plasmon can be many eV wide, and another zero could have counted. Its energy hasn't been tested against measurement.", "The remaining notes are on the crystal's structure and ground state.", "r²SCAN puts grey tin, the reference for Sn, about 0.1 eV per atom too far below white tin, the metal (against the real difference in Mehl et al., arXiv:2010.07168). So a metal's formation energy can be about 0.1 eV too high for each Sn atom, as our fit to measured intermetallics also finds, with a wide scatter. That changes its energy above the hull only where elemental Sn is a competing phase."], "values": {"unscreened_plasma_energy_of_free_electrons_eV": 8.76, "least_unscreened_plasma_energy_over_polarisations_eV": 8.17, "polarisation_of_plasmon_and_onset": "none, as they are those of the mean ε", "lowest_plasmon_eV": 12.99, "interband_onset_eV": null, "reflectance_percent": {"450 nm": 87, "550 nm": 86, "633 nm": 83, "650 nm": 83}, "permittivity_at_633_nm": {"ε1": -40, "ε2": 32}, "interband_ε2": {"0.5 eV": 104, "0.75 eV": 47, "1 eV": 34, "1.25 eV": 39, "1.5 eV": 49, "2 eV": 29, "3 eV": 6.2, "5 eV": 3.0}, "plasmonic_quality_−ε1/ε2_at_633_nm": 1.2, "colour_CIELAB": {"L*": 94, "a*": -1, "b*": -1, "C*": 1}, "sunlight_absorbed_by_an_opaque_piece_percent": 15, "daylight_through_a_10_nm_film_percent": 10, "width_of_hyperbolic_range_eV": 0.0, "absorption_of_a_small_sphere_in_water_um2_per_um3": {"400 to 700 nm": 4.5, "700 to 1350 nm": 1.9}, "mean_interband_ε2_from_800_to_2500_nm": 47}, "structure": {"cell": {"a": 3.241, "b": 5.546, "c": 12.102}, "sites": [["In", "2a", 0, 0, 0], ["Sn", "2c", 0.5, 0.5, 0], ["Sn", "4i", 0, 0, 0.2503]], "relaxed_in": "r²SCAN", "starting_structure": "a calculated one from the Alexandria database"}, "ground_state": {"method": "r²SCAN", "program": "dft", "energy_above_hull_meV_per_atom": 89, "magnetic_order": "none"}, "notes_on_the_results": {"notes": ["The free electrons' plasma energy is 8.76 eV (9.1 along a, 9.0 along b and 8.2 along c). With the transitions between bands, the lowest plasmon lies at 12.99 eV, where the mean ε₁ rises through zero and ε₂, with the free electrons' part, is 0.15.", "Up to 8 eV, the mean ε₂ of the transitions between bands has local peaks of 49 at 1.5 eV and 3.5 at 4.8 eV. It is already over 1 at 0.3 eV, the lowest energy that is looked at, so no onset is given. A clear window, in which it stays under 1 just above the plasmon, is looked for only where the plasmon lies under 5 eV.", "At 633 nm, depending on the polarisation, it reflects 81% along a, 83% along b and 86% along c, a contrast of 4 points by the unrounded values.", "Between 0.5 and 5 eV, a small sphere of it in water absorbs with its most prominent peak at 4.57 eV, where its cross-section for each volume is 120 μm² per μm³ and ε is −4.0 + 2.4i for the polarisation that absorbs most. The sphere's plasmon needs ε₁ near −3.5 and a small ε₂.", "The remaining notes are on the crystal's structure and ground state.", "The crystal's relaxation began in space group Imm2 with 4 atoms in the primitive cell, and ended within 0.03 Å of the higher symmetry of space group Immm."]}, "run_times": {"this_property": ["r²SCAN single point with independent-particle optics (4 atoms, 588 k-points, 294-point k-mesh for the optics, 60 bands, k·p interpolation between the k-points): 93 s on 4 vCPUs (Intel Xeon)."]}}